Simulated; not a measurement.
{"formula": "Na5InCl6", "space_group": "C2/m", "property": "effective masses", "method": {"name": "r²SCAN+rVV10 without spin–orbit coupling or phonons, as the bare bands' conductivity masses, averaged over each edge's carriers at 300 K", "program": "The DFT code and BoltzTraP2 26.3.1", "known_error": "We have no test on bands as narrow as its holes', whose masses depend strongly on the functional, and whose real carriers often hop as small polarons, while in our tests the electrons' masses of 12 semiconductors were 8% off HSE06's."}, "notes": ["A carrier's mass is the harmonic mean over directions.", "The distance to the next band is the least at one k-point, among the states within 0.1 eV of the edge.", "Coordinates of k are in the reciprocal axes of the conventional cell.", "The remaining notes are on the crystal's structure and ground state.", "The gap of a halide in r²SCAN+rVV10 is typically 25 to 35% too narrow, by our tests."], "values": {"electron_mass_mₑ": 0.88, "electron_masses_by_direction_mₑ": {"along b": 0.64, "at 6° from a": 0.65, "at 6° from the normal to the ab plane": 3.0}, "electron_density_of_states_mass_mₑ": 1.1, "effective_density_of_conduction_states_at_300_K_per_cm3": 2.8e+19, "conduction_bottom_at": "zone-boundary point k = (0, 0, 0.5)", "distance_to_the_next_conduction_band_eV": 0.78, "hole_mass_mₑ": 4.4, "hole_masses_by_direction_mₑ": {"along [101]": 1.6, "along b": 20, "along [10−1]": 42}, "hole_density_of_states_mass_mₑ": 11, "effective_density_of_valence_states_at_300_K_per_cm3": 9.7e+20, "valence_top_at": "near k = (0, 0.34, 0.5)", "distance_to_the_next_valence_band_eV": 2.11}, "structure": {"cell": {"a": 7.039, "b": 12.16, "c": 6.996, "beta": 109.82}, "sites": [["Na", "2a", 0, 0, 0], ["Na", "4g", 0, 0.3384, 0], ["Na", "4h", 0, 0.168, 0.5], ["In", "2d", 0, 0.5, 0.5], ["Cl", "4i", 0.2329, 0, 0.7659], ["Cl", "8j", 0.2333, 0.1787, 0.2403]], "relaxed_in": "r²SCAN+rVV10", "starting_structure": "a calculated one from the Alexandria database"}, "ground_state": {"method": "r²SCAN+rVV10", "program": "dft", "energy_above_hull_meV_per_atom": 42, "magnetic_order": "none"}, "notes_on_the_results": {"notes": ["The valence band comes within 0.02 eV of its top at the zone-boundary point k = (0, 0, 0.5) too."]}, "run_times": {"this_property": ["r²SCAN+rVV10 single point with band energies, 5 runs (12 atoms, 36 k-points): from 4 s (bands at 64 k-points) to 10 s (bands at 287 k-points) on 16 vCPUs (AMD EPYC), summing to 33 s.", "r²SCAN+rVV10 single point with band energies (12 atoms, 36 k-points, bands at 1 k-point): 13 s on 4 vCPUs (Intel Xeon).", "BoltzTraP2, band interpolation and Boltzmann transport (12 atoms, 3 bands, 577 irreducible k-points): 7 s on 4 vCPUs (AMD EPYC).", "Together these used 10 vCPU-minutes."]}}